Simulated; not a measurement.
{"formula": "Zn2SeS", "space_group": "R3m", "property": "point defect", "of": {"defect": "Li on Zn's site", "site": ["Zn", "3a", 0, 0, 0.4926]}, "method": {"name": "HSE06 supercell at one k-point, with the atoms held where r²SCAN left them after a search in PBEsol, and corrected for its size", "program": "VASP 6.6.1, with our DFT code for the band gap and the permittivities, and pydefect 0.10.1 for the correction", "known_error": "Only two deep acceptors' levels were checked, which were 0.06 and 0.13 eV deeper than measured."}, "notes": ["Charges from +1 to −1 were calculated, in a supercell of 48 atoms whose images lie 10.3 Å apart. There, at one mean-value k-point, away from Γ, VASP relaxed nine defect structures with PBEsol, and then, with r²SCAN, the best at each charge that the defect held. A relaxation stops, often at its first step in the second functional, once it is predicted to gain under 4 meV more in the first or 8 meV in the second, and that gain is counted. One that runs out of steps may have up to 50 meV left. The size correction (after Kumagai and Oba) uses a static permittivity of 9.0 to 9.1 by axis. Of two sites it is on the one that is lowest at a charge of −1, by 0.27 eV in PBEsol. Its other charges were started only there, and on another site its levels may differ.", "Only the nearest neighbours are listed, so longer bonds may be left out.", "The remaining notes are on the crystal's structure and ground state.", "The gap in r²SCAN is typically 20 to 30% too narrow, by our tests."], "caution": "Some of these results are doubtful; see the notes after them.", "values": {"host_band_gap_eV": 2.61, "stable_charges": [0, -1], "transition_levels": [{"charges": "0/-1", "above_valence_band_eV": 0.1, "below_conduction_band_eV": 2.51, "kind": "shallow acceptor"}]}, "structure": {"cell": {"a": 3.908, "c": 19.163}, "sites": [["Zn", "3a", 0, 0, 0], ["Zn", "3a", 0, 0, 0.4926], ["Se", "3a", 0, 0, 0.6207], ["S", "3a", 0, 0, 0.1216]], "relaxed_in": "r²SCAN", "starting_structure": "a calculated one from the Materials Project"}, "ground_state": {"method": "r²SCAN", "program": "our DFT code", "energy_above_hull_meV_per_atom": 13, "magnetic_order": "none"}, "notes_on_the_results": {"notes": ["VASP then ran HSE06 on two of the defect's structures and on the perfect cell, with the atoms held. Those are the states that were stable in r²SCAN or might become so, and the hybrid hasn't tested any other charge. The valence-band top is the perfect cell's highest level, moved by r²SCAN's step from its k-point to the true top, and the gap of 2.6 eV is HSE06's by our DFT code.", "As the Fermi level rises through the gap, the defect's charge goes from 0 to −1. (0/−1) is shallow: no deeper state of its hole was found, and a hydrogen-like model with a calculated band mass of 0.62 free-electron masses binds it by roughly 0.1 eV. No positive state was found to be stable in the gap.", "Counting from the valence-band top, the study from r²SCAN's energies, in the same gap, has (0/−1) shallow, about 0.1 eV from the valence-band top by a hydrogen-like model.", "At a charge of −1, it has 3 S at 2.42 Å and 1 Se at 2.50 Å, where Zn had 3 S at 2.37 Å and 1 Se at 2.45 Å.", "In HSE06 some of the charge is in a band at a charge of 0, so that state is left out.", "These further numbers aren't settled. A state at a charge of 0 isn't counted, since some of the charge is in a band. If it is counted, then by HSE06's own states, at 0 and −1, (0/−1) lies 0.17 eV above the valence-band top. The energy of so spread a hole depends on the cell. At its one k-point, the perfect crystal's highest filled level lies 0.19 eV below the valence-band top, and the hole gains up to 0.13 eV by exchange with itself.", "A shallow level's depth isn't the hybrid's own, since the model takes its mass and permittivity from the study in r²SCAN. HSE06 often makes so wide a gap too narrow, by a few tenths of an eV or, in the widest, by over 2 eV, so levels may lie further from one edge or both than is given, and one just inside the true gap may be missed.", "Another form of this crystal is 3 meV per atom lower, so this one may be unstable to a distortion that this supercell can't hold."]}, "run_times": {"this_property": ["Our DFT code, r²SCAN single point (4 atoms, 108 k-points): 5 s on 4 vCPUs (AMD EPYC).", "Our DFT code, HSE06 single point (4 atoms, 108 k-points): 12 s on 16 vCPUs (AMD EPYC).", "Our DFT code, r²SCAN single point with band energies (4 atoms, 256 k-points, bands at 4 k-points): 6 s on 4 vCPUs (AMD EPYC).", "Our DFT code, r²SCAN DFPT Γ-point phonons, permittivity and Born charges with their ground state (4 atoms, 196 k-points, further k-points of its own for the field's response): 41 s on 4 vCPUs (AMD EPYC).", "pydefect, finite-size charge corrections, 9 runs: 2 to 4 s each on 4 vCPUs (AMD EPYC), summing to 22 s.", "Its runs, timed or not, include those on the perfect crystal, and the semilocal search for the defect's structures."]}}